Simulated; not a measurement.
{"formula": "MgCuAs", "space_group": "P4/nmm", "property": "surface energy and band edges", "of": {"face": "(1 0 0)", "termination": "MgCuAs, with MgCuAs at 1.98 Å beneath it as cut"}, "method": {"name": "r²SCAN on a slab, with HSE06 for the band edges that are marked so", "program": "dft", "known_error": "In our tests on ten faces, ionisation energies were on average 0.4 eV off in HSE06 and 0.8 in r²SCAN, and up to 1.1 and 1.7 too low (MgO), and seven faces' affinities 0.3 and 0.4 eV off on average, and up to 0.9 and 1.2; the surface energy is untested."}, "notes": ["The band edges given are the crystal's own.", "The surface stress is rough: in our test on one face of a metal, it went from 0.8 to 1.9 N/m with the mesh and the thickness.", "The cut breaks 16.1 Mg–As (2.83 Å) and 8.1 Cu–As (2.54 Å) bonds per nm², besides 8.1 Cu–Cu (2.80 Å) and 8.1 Mg–Cu (2.82 Å) contacts, for the two new faces together.", "The slab is bare and stoichiometric. A learned potential (PET-OMat) chose its cut and starting positions, from which r²SCAN relaxed it, with its middle held. A reconstruction may have been missed.", "The remaining notes are on the crystal's structure and ground state.", "A real form can lie above another if it is made at high pressure or temperature. DFT can also misrank two forms, as r²SCAN puts rutile above anatase, and hcp Co above bcc."], "caution": "Some of these results are doubtful; see the notes after them.", "values": {"surface_energy_J_per_m2": 0.93, "ionisation_energy_eV": 4.01, "electron_affinity_eV": 3.89, "ionisation_energy_hse06_eV": 4.2, "electron_affinity_hse06_eV": 3.97, "work_function_eV": 3.77, "gap_at_face_eV": 0.0, "tensile_surface_stress_averaged_over_directions_N_per_m": 0.5, "outer_atoms_move_out_from_slab_middle_A": {"Mg": -0.18, "Cu": -0.23, "As": 0.12}}, "structure": {"origin_choice": 2, "cell": {"a": 3.961, "c": 6.266}, "sites": [["Mg", "2c", 0.25, 0.25, 0.3209], ["Cu", "2a", 0.75, 0.25, 0], ["As", "2c", 0.25, 0.25, 0.7466]], "relaxed_in": "r²SCAN", "starting_structure": "a calculated one from the Materials Project", "slab": {"atoms": 36, "thickness_A": 23.8, "surface_cell": {"a": 3.96, "b": 6.27, "gamma": 90.0}}}, "ground_state": {"method": "r²SCAN", "program": "dft", "energy_above_hull_meV_per_atom": 22, "magnetic_order": "none"}, "notes_on_the_results": {"notes": ["The face has states of its own at the Fermi level. Moments or a larger reconstruction could open a gap and lower the energy.", "In the slab's middle the Fermi level lies 0.1 eV above the crystal's gap. In a thick crystal, charge would pass between the face and the inside and bend the bands, so the ionisation energy and the affinity may be too high by about as much.", "HSE06 was run on a mesh that is coarse for a slab with no gap, so its band edges are less sure.", "Another cut of this face gives 1.02 J/m².", "The remaining notes are on the crystal's structure and ground state.", "Another structure of this formula, in space group Pnma, lies 7 meV per atom below the crystal.", "In r²SCAN, a gap as narrow as this crystal's is often half the real one, or less."]}, "run_times": {"this_property": ["The learned potential PET-OMat, first guess at the structure, which DFT may not use (6 atoms): 7 s on 4 vCPUs (AMD EPYC).", "The learned potential PET-OMat, screening and relaxations of candidate slabs, 3 runs (at most 128 atoms): from 38 s (1 face) to 2.4 min (12 faces) on 16 vCPUs (AMD EPYC), summing to 3.8 min.", "r²SCAN relaxation in a fixed cell (12 atoms, 36 k-points, cell with vacuum, 4 steps): 13 s on 4 vCPUs (AMD EPYC).", "r²SCAN relaxation in a fixed cell, 10 runs (cell with vacuum): from 8 s (18 atoms, 36 k-points, 3 steps) to 1.9 min (72 atoms, 30 k-points, 4 steps) on 16 vCPUs (AMD EPYC), summing to 7.6 min.", "r²SCAN single point, 7 runs: from 7 s (6 atoms, 384 k-points) to 49 s (6 atoms, 2,240 k-points) on 4 vCPUs (AMD EPYC), summing to 2.5 min.", "r²SCAN single point, 9 runs: from 15 s (30 atoms, 18 k-points, cell with vacuum) to 2.8 min (72 atoms, 70 k-points, cell with vacuum) on 16 vCPUs (AMD EPYC), summing to 8.7 min.", "r²SCAN single point with band energies (18 atoms, 64 k-points, bands at 23 k-points, cell with vacuum): 12 s on 16 vCPUs (AMD EPYC).", "r²SCAN single point with band energies, 2 runs (6 atoms, bands at 1 k-point): 6 s (245 k-points) and 6 s (216 k-points) on 4 vCPUs (AMD EPYC).", "HSE06 single point with band energies, 2 runs (6 atoms, 245 k-points, bands at 5 k-points): 17 to 19 s each on 16 vCPUs (AMD EPYC).", "HSE06 single point, 4 runs (cell with vacuum): from 15 s (12 atoms, 25 k-points) to 7.0 min (48 atoms, 12 k-points) on 16 vCPUs (AMD EPYC), summing to 12 min.", "Together these used 8.9 vCPU-hours.", "These runs were for 4 cuts of its faces together."]}}